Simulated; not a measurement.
{"formula": "CaNpF6", "space_group": "Fm-3m", "property": "magnetic ground state among collinear orders", "method": {"name": "r²SCAN+U (U = 1 eV on Np)", "program": "dft", "known_error": "Our tests don't give its error for the magnetic order of a compound of Np or Pu, and it can choose the wrong order, or give one to a crystal that really has none."}, "notes": ["The moments are spins alone, and a site's is that within a sphere whose radius is about 0.4 of its atom's shortest bond.", "The values with spin–orbit coupling rest on a further run, with no atom moved and the spins started along c. All the others leave it out. A small change in an actinide's spin doesn't show that the coupling matters little.", "The moments on neptunium are the spins alone, without the orbital moment, which opposes the spin and is usually as large or larger. The real moments on neptunium, and their order, may be quite different, or they may vanish.", "With spin–orbit coupling a gap in r²SCAN+U is usually too narrow, so it needn't be nearer the real one than the gap without."], "caution": "Some of these results are doubtful; see the notes after them.", "values": {"magnetic_order": "ferromagnetic", "kind_of_order_is_decided_in_this_method": false, "net_moment_μB_per_formula_unit": 3.0, "magnetisation_T": 0.2, "site_moments_μB": {"Np": 2.58}, "with_spin_orbit": {"sizes_of_spin_moments_μB": {"Np": 2.46}, "net_spin_moment_μB_per_formula_unit": 2.88}, "without_it_on_the_same_k_points": {"sizes_of_spin_moments_μB": {"Np": 2.58}, "net_spin_moment_μB_per_formula_unit": 3.0}, "list_of_orders": [{"order": "spins opposed in half of the Np–Np pairs at 6.26 Å", "energy_meV_per_magnetic_atom": -0.2}, {"order": "parallel spins", "energy_meV_per_magnetic_atom": 0}, {"order": "spins opposed in 2/3 of the Np–Np pairs at 6.26 Å", "energy_meV_per_magnetic_atom": 0.0}, {"order": "no moments", "energy_meV_per_magnetic_atom": 3021}]}, "structure": {"cell": {"a": 8.85}, "sites": [["Ca", "4a", 0, 0, 0], ["Np", "4b", 0.5, 0.5, 0.5], ["F", "24e", 0.2544, 0, 0]], "relaxed_in": "r²SCAN+U (U = 1 eV on Np)", "starting_structure": "a calculated one from the Open Quantum Materials Database"}, "ground_state": {"method": "r²SCAN+U", "program": "dft", "energy_above_hull_meV_per_atom": 75}, "notes_on_the_results": {"notes": ["By their coarse meshes of k-points, the list's energies can be several meV off.", "The lowest orders that were compared lie within 1 meV per magnetic atom of each other, so in this method the crystal would order only below about 10 K, if at all, unless other pairs of spins couple more strongly.", "The crystal lies 75 meV per atom above another structure of this formula, one from our own calculations in space group Pmn2_1.", "The magnetic order is undecided, since the lowest states are too close to rank with confidence. One of them has opposed spins and no net moment, and the values are for another.", "This is the lowest state found from four collinear starts. The list's distances and energies, per Np, are from rougher runs with fewer k-points, on the structure relaxed from parallel spins. With the full k-points, and relaxed only where that promised a gain, the best other state lies within 0.1 meV per Np of it. In the list, the state at +3021 is a metal.", "The electrons with a U may settle in several states, and this is the lowest that a search found in this cell. A run that starts from free atoms' orbitals, with high parallel spins, ends instead in a metal. That lies 164 meV per atom above the lowest state that a search of the orbitals finds, with both on a starting guess that a learned potential had relaxed and DFT hadn't."]}}